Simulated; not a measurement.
{"formula": "Ga3Sn5F19", "space_group": "I4cm", "property": "band gap", "method": {"name": "HSE06, without phonons or spin–orbit coupling, but for the values that name the coupling", "program": "dft"}, "notes": ["HSE06's band edges were sought on its k-mesh, at points where the ground state's bands lie at or near their edges, and where its own levels pointed to a narrower gap. So a place that symmetry doesn't fix is usually taken from those bands, and is only rough.", "The change that spin–orbit coupling makes to the gap is from HSE06 made self-consistent with it.", "Coordinates of k are in the reciprocal axes of the conventional cell."], "values": {"band_gap_eV": 5.08, "gap_type": "indirect", "valence_top_at": "zone-boundary point k = (0.5, 0.5, 0)", "conduction_bottom_at": "near k = (0, 0, 0.4)", "least_direct_gap_eV": 5.23, "least_direct_gap_at": "near k = (0, 0, 0.22)", "band_gap_with_spin_orbit_eV": 5.05, "least_direct_gap_with_spin_orbit_eV": 5.2}, "structure": {"cell": {"a": 14.268, "c": 7.912}, "sites": [["Ga", "4a", 0, 0, 0], ["Ga", "8c", 0.1583, 0.6583, 0.2317], ["Sn", "4b", 0.5, 0, 0.0965], ["Sn", "16d", 0.0719, 0.2279, 0.1489], ["F", "4a", 0, 0, 0.2571], ["F", "8c", 0.0702, 0.5702, 0.318], ["F", "8c", 0.1183, 0.6183, 0.6619], ["F", "8c", 0.2411, 0.7411, 0.1391], ["F", "16d", 0.0326, 0.1268, 0.5119], ["F", "16d", 0.0571, 0.3097, 0.5809], ["F", "16d", 0.1088, 0.2519, 0.8876]], "relaxed_in": "r²SCAN", "starting_structure": "a guess, made by putting other elements into another crystal's structure, and relaxing or resizing it with learned potentials"}, "ground_state": {"method": "r²SCAN", "program": "dft", "energy_above_hull_meV_per_atom": 6, "band_gap_eV": 4.26, "band_gap_with_spin_orbit_eV": 4.24, "magnetic_order": "none"}, "notes_on_the_results": {"on_the_method": {"known_error": "In our tests on ten ionic halides to which it gave 4 to 6 eV, HSE06 was 1.1 to 2.6 eV narrower than the measured band gap."}}, "run_times": {"this_property": ["HSE06 single point with band energies (54 atoms, 3×3×3 k-mesh, bands at 3 k-points): 1.7 min on 32 vCPUs (Intel Xeon).", "HSE06+SOC single point with band energies (54 atoms, 3×3×3 k-mesh, bands at 3 k-points): 26 min on 32 vCPUs (Intel Xeon).", "Together these used 15 vCPU-hours."]}}